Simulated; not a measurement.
{"formula": "Ag2NiF6", "space_group": "P4_2/mnm", "property": "lattice thermal conductivity", "of": {"temperature_K": 300}, "method": {"name": "harmonic phonons by finite displacements in r²SCAN+U", "program": "Our DFT code for the forces and phonopy 4.13 for the interpolation, with our own scripts for the force constants and sums", "known_error": "In our tests of r²SCAN, 11 of 136 crystals with a measured structure had an imaginary mode, and in 7 crystals whose lowest mode was at 20i to 73i cm⁻¹, VASP's lay within 9 cm⁻¹ of it."}, "notes": ["The electrons are smeared by 0.15 eV, which weakens any anomaly that comes from the Fermi surface.", "r²SCAN can invent an imaginary mode in a magnetic metal: in our test it gave a stable ferromagnet (hcp Co) a large one, in two programs.", "The k-points can move a metal's low modes far: in our tests a denser mesh raised one by half in one metal, and made a large imaginary one real in another.", "The remaining notes are on the crystal's structure and ground state.", "r²SCAN+U can choose the wrong magnetic order, or give one to a crystal that really has none."], "caution": "Some of these results are doubtful; see the notes after them.", "values": {"conductivity_W_per_m_K": null}, "structure": {"cell": {"a": 4.803, "c": 10.381}, "sites": [["Ag", "4e", 0, 0, 0.3365], ["Ni", "2a", 0, 0, 0], ["F", "4f", 0.2819, 0.2819, 0], ["F", "8j", 0.3067, 0.3067, 0.3503]], "relaxed_in": "r²SCAN+U (U = 2.4 eV on Ni)", "starting_structure": "a calculated one from the Alexandria database"}, "ground_state": {"method": "r²SCAN+U", "program": "our DFT code", "energy_above_hull_meV_per_atom": 50, "magnetic_order": "ferrimagnetic", "kind_of_order_is_decided_in_this_method": false}, "notes_on_the_results": {"notes": ["No conductivity was calculated, since the Boltzmann equation needs every phonon to be real.", "The imaginary modes weren't calculated again with more k-points, although too few can make one where the bands are steep.", "There are imaginary modes at 6 of the 6 wavevectors that were calculated. The lowest calculated mode is 98i cm⁻¹ at M. It has 95% of its kinetic energy on F. F moves furthest. So the crystal, as calculated, would distort at 0 K, unless zero-point motion prevents it. Heat can make such a structure stable, which harmonic phonons can't show.", "The remaining notes are on the crystal's structure and ground state.", "The crystal comes out as a metal with its U, which suits insulators: a U favours moments, and an order of charges or orbitals that would open a gap can be missed."]}, "run_times": {"this_property": ["Our DFT code, r²SCAN+U single point, 42 runs (spin-polarised): from 27 s (18 atoms, 256 k-points) to 6.2 min (36 atoms, 128 k-points) on 16 vCPUs (AMD EPYC), summing to 95 min.", "phonopy, phonon spectrum and thermal properties from given force constants (18 atoms): 2 s on 4 vCPUs (AMD EPYC).", "phonopy, phonon density of states from given force constants (18 atoms): 2 s on 4 vCPUs (AMD EPYC).", "Together these used 25 vCPU-hours."]}}